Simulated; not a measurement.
{"formula": "Mn5Ge3", "space_group": "I4/mcm", "property": "magnetic ground state among collinear orders", "method": {"name": "r²SCAN", "program": "dft", "known_error": "On metals of V to Ni other than oxides and halides in our tests, it told rightly whether a magnet has a net moment or is an antiferromagnet in 82 of 96, made strong magnets' net moments 14% too large on average, and gave moments to 13 of 22 that have no magnetic order. Its competing phases and elements may have used any of our builds. Put on one zero, their energies agreed within 0.13 meV per atom in nine of ten, but about one magnetic run in fifty ended in another state."}, "notes": ["The moments are spins alone, and a site's is that within a sphere whose radius is about 0.4 of its atom's shortest bond.", "A label such as Mn1 counts that element's sites, in the structure's order.", "Plain r²SCAN's moments in the antiferromagnetic metals that we tested were about right where the measured ones are large, but 1 to 2 μB too high where those are about 2 μB or less. Plain r²SCAN also gives moments, small or large, to many metals that have no magnetic order.", "r²SCAN's large moments on Mn made several metals' volumes over 5% too large in our tests."], "caution": "Some of these results are doubtful; see the notes after them.", "values": {"magnetic_order": "antiferromagnetic", "kind_of_order_is_decided_in_this_method": true, "net_moment_μB_per_formula_unit": 0.0, "site_moments_μB": {"Mn1": [3.34, -3.34], "Mn2": [3.52, -3.52], "Ge2": [0.09, -0.09]}, "list_of_orders": [{"order": "the ground state's order (spins opposed in none of the Mn1–Mn1 pairs at 2.50 Å, none of the Mn2–Mn2 pairs at 2.66 Å, none of the Mn1–Mn2 pairs at 3.00 Å and all of the Mn2–Mn2 pairs at 3.16 Å)", "energy_meV_per_magnetic_atom": -17.9}, {"order": "parallel spins", "energy_meV_per_magnetic_atom": 0}, {"order": "spins opposed in none of the Mn1–Mn1 pairs at 2.50 Å, half of the Mn2–Mn2 pairs at 2.66 Å, 1/4 of the Mn1–Mn2 pairs at 3.00 Å and half of the Mn2–Mn2 pairs at 3.16 Å", "energy_meV_per_magnetic_atom": 11.5}, {"order": "spins opposed in all of the Mn1–Mn1 pairs at 2.50 Å, all of the Mn2–Mn2 pairs at 2.66 Å, half of the Mn1–Mn2 pairs at 3.00 Å and all of the Mn2–Mn2 pairs at 3.16 Å", "energy_meV_per_magnetic_atom": 23}]}, "measured": ["Measured on Mn5Ge3 (D8_8, P63/mcm): saturation moment per atom 1.56 μB (0 K).", "Measured on MnGe0.6 (alloy, P63/mcm): saturation moment per atom 1.762 μB (2 K, magnetization isotherm).", "Measured on Mn5Ge3 (Mn5Si3 type, P63/mcm): saturation moment per atom 1.56 μB."], "structure": {"cell": {"a": 9.571, "c": 5.131}, "sites": [["Mn", "4b", 0, 0.5, 0.25], ["Mn", "16k", 0.0753, 0.2258, 0], ["Ge", "4a", 0, 0, 0.25], ["Ge", "8h", 0.1628, 0.6628, 0]], "relaxed_in": "r²SCAN", "starting_structure": "a guess, made by putting other elements into another crystal's structure, and relaxing or resizing it with learned potentials"}, "ground_state": {"method": "r²SCAN", "program": "dft", "energy_above_hull_meV_per_atom": 22}, "notes_on_the_results": {"notes": ["By their coarse meshes of k-points, the list's energies can be several meV off.", "The crystal lies 22 meV per atom above another structure of this formula, one from the Materials Project in space group P6_3/mcm.", "Spins are parallel out to 3.01 Å, and opposed in all of the Mn2–Mn2 pairs at 3.22 Å and in all at 3.28 Å.", "This is the lowest state found from 75 collinear starts. The list's distances and energies, per Mn, are from rougher runs with fewer k-points, on the structure relaxed from parallel spins. With the two compared states relaxed and with the full k-points, this state lies 38 meV per Mn below parallel spins. The list leaves out further states, from +17.9 up.", "This order ends lower than in the list, after a relaxation that strains the crystal by up to 2.5% and shifts atoms by up to 0.04 Å."]}}